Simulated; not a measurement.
{"formula": "K2Pb2Ge2O7", "space_group": "P-3", "property": "elastic stiffness", "method": {"name": "r²SCAN, from the stresses under strains of about 1% with the atoms relaxed, at 0 K", "program": "dft", "known_error": "In our tests of r²SCAN on semiconductors and insulators without moments, the bulk modulus was typically 6% from the measured one (167 crystals), and the shear modulus 4%, mostly too high (57)."}, "notes": ["The constants are the independent ones, in Voigt's notation, with x along a and y in the plane of a and b.", "The first three moduli are a polycrystal's, as Hill's means of Reuss's and Voigt's bounds, and they give the sound speeds and the Debye temperature. The hydrostatic bulk modulus is a single crystal's, in the limit of zero pressure. The minimum conductivity is Cahill's estimate of what vibrations alone would carry in the same solid fully disordered, at high temperature, and isn't the crystal's.", "An elastically stable crystal can still have unstable vibrations.", "The values leave out spin–orbit coupling.", "The remaining notes are on the crystal's structure and ground state.", "The gap in r²SCAN is typically 20 to 30% too narrow, by our tests."], "values": {"bulk_modulus_GPa": 44.0, "shear_modulus_GPa": 24.0, "young_modulus_GPa": 60.9, "poisson_ratio": 0.27, "elastically_stable": true, "elastic_constants_GPa": {"C11": 101, "C12": 40.4, "C13": 19.3, "C33": 58.5, "C44": 17.9, "C14": -3.5, "C15": 0.9}, "density_g_per_cm3": 5.43, "hydrostatic_bulk_modulus_GPa": 41.5, "bulk_modulus_bounds_GPa": [41.5, 46.4], "shear_modulus_bounds_GPa": [22.7, 25.2], "universal_anisotropy_index": 0.67, "bulk_over_shear_modulus": 1.83, "young_moduli_along_x_y_z_GPa": [80.6, 80.6, 53.2], "linear_compressibilities_along_x_y_z_per_TPa": [5.22, 5.22, 13.6], "longitudinal_sound_speed_km_per_s": 3.74, "transverse_sound_speed_km_per_s": 2.1, "mean_sound_speed_km_per_s": 2.34, "debye_temperature_K": 267, "minimum_lattice_thermal_conductivity_W_per_m_K": 0.65}, "structure": {"cell": {"a": 5.786, "c": 7.911}, "sites": [["K", "2d", "1/3", "2/3", 0.4241], ["Pb", "2d", "1/3", "2/3", 0.8816], ["Ge", "2c", 0, 0, 0.2255], ["O", "1a", 0, 0, 0], ["O", "6g", 0.1156, 0.3274, 0.708]], "relaxed_in": "r²SCAN", "starting_structure": "a calculated one from the Materials Project"}, "ground_state": {"method": "r²SCAN", "program": "dft", "energy_above_hull_meV_per_atom": 0, "magnetic_order": "none"}, "run_times": {"this_property": ["r²SCAN relaxation in a fixed cell for the elastic constants, 5 runs (13 atoms, 81 k-points): from 11 s (4 steps) to 21 s (5 steps) on 16 vCPUs (AMD EPYC), summing to 83 s."]}}